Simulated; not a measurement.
{"formula": "HgMnAl4Se8", "space_group": "P-4", "property": "refractive index and optical absorption", "method": {"name": "r²SCAN+rVV10 by independent particles, moved to HSE06's gap, without excitons, local fields, phonons or spin–orbit coupling", "program": "dft", "known_error": "We have no test on magnets, and in our tests on 54 other crystals with direct gaps over 1.2 eV, it missed the refractive index measured below the gap by 3% on average."}, "notes": ["In a magnet one shift for all transitions is crude, and those within an ion's own shell, which colour many such crystals, are missing.", "The onsets share the error of HSE06's gap. In our tests on eight chalcogenides of divalent manganese, HSE06 missed the measured gap by 0.3 eV on average, and was about 1 eV too narrow in the one oxide.", "The remaining notes are on the crystal's structure and ground state.", "Without a U, the gap in r²SCAN+rVV10 of a compound with moments on an open d shell can be several times too narrow.", "r²SCAN+rVV10 can choose the wrong magnetic order, or give one to a crystal that really has none."], "caution": "Some of these results are doubtful; see the notes after them.", "values": {"refractive_index_at_long_wavelengths": 2.43, "electronic_permittivity": 5.88, "refractive_index_at_589_nm": 2.58, "refractive_index_at_589_nm_by_polarisation": {"across c": 2.59, "along c": 2.55}, "birefringence_at_long_wavelengths": 0.03, "birefringence_at_589_nm": 0.04, "abbe_number": null, "onset_of_direct_absorption_at_1_per_μm_eV": 2.8, "onset_above_band_gap_eV": 0.14, "onset_of_direct_absorption_at_10_per_μm_eV": 3.47, "direct_absorption_at_589_nm_per_μm": 0, "efficiency_of_an_ideal_solar_cell_0.5_μm_thick_by_direct_absorption_percent": 6.9}, "structure": {"cell": {"a": 5.721, "c": 10.741}, "sites": [["Hg", "1a", 0, 0, 0], ["Mn", "1d", 0.5, 0.5, 0.5], ["Al", "1b", 0, 0, 0.5], ["Al", "1c", 0.5, 0.5, 0], ["Al", "2g", 0, 0.5, 0.2516], ["Se", "4h", 0.2357, 0.2411, 0.6322], ["Se", "4h", 0.2632, 0.7241, 0.8597]], "relaxed_in": "r²SCAN+rVV10", "starting_structure": "a calculated one, made by putting other elements into a structure from the Materials Project or the Crystallography Open Database and relaxing it with the learned potential PET-OMat"}, "ground_state": {"method": "r²SCAN+rVV10", "program": "dft", "energy_above_hull_meV_per_atom": 1, "magnetic_order": "antiferromagnetic"}, "notes_on_the_results": {"notes": ["Every transition is moved up by 0.61 eV, which makes the least direct gap 2.71 eV, as in HSE06. The band gap in HSE06 is 2.66 eV, and without phonons nothing is absorbed between the two.", "The transition across r²SCAN+rVV10's least direct gap is allowed: its Kane energy 2|p|²/m is 2.25 eV, as a mean over polarisations (2.1 across c and 2.6 along c). That is summed over the 2 transitions within about 0.03 eV of the lowest. Another strong transition lies only 0.09 eV higher, and isn't counted.", "The polarisations' onsets lie close together: their spread, from where one reaches 1 per μm to where all do, is 0.05 eV.", "Up to 10 eV, the mean ε₂, smoothed by 0.1 eV, has a peak of 9.9 at 6.8 eV.", "The mean index rises by 0.1471 from 656 to 486 nm, for an Abbe number of 10.7, which doesn't count, since the crystal absorbs at or near those wavelengths.", "Sunlight (AM1.5G) offers 4.4 mA/cm² above the band gap of 2.66 eV, of which a film 500 nm thick on a mirror, with no reflection at its front, absorbs 3.2. With only the radiative loss of a perfect absorber with that gap, a film's efficiency would be 6.9%.", "The order of its spins splits polarisations that the given structure makes alike, so the spread of the onsets is unsure, and the birefringence may owe something to that order."]}, "run_times": {"this_property": ["HSE06 single point with band energies (28 atoms, 12 k-points, bands at 6 k-points, spin-polarised): 90 s on 32 vCPUs (Intel Xeon).", "r²SCAN+rVV10 single point with independent-particle optics (28 atoms, 64 k-points, 313 bands, k·p interpolation between the k-points, spin-polarised): 7.0 min on 16 vCPUs (Intel Xeon).", "r²SCAN+rVV10 single point with independent-particle optics (28 atoms, 64 k-points, 1 k-point for the optics, 59 empty bands, spin-polarised): 3.3 min on 16 vCPUs (Intel Xeon).", "Together these used 3.5 vCPU-hours."]}}